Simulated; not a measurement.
{"formula": "V2MoO8", "space_group": "C2/m", "property": "vacancy", "of": {"defect": "O vacancy", "charge": 0}, "method": {"name": "r²SCAN supercell, relaxed in a fixed cell", "program": "dft", "known_error": "In 25 pure metals the vacancy's energy was 0.3 eV from the measured one on average and up to 1.1 eV off, and O's in twelve oxides 0.8 eV and up to 1.9; no alloy or metallic compound was checked, and of magnetic compounds only two oxides, whose O vacancies were 0.3 and 0.9 eV too high."}, "notes": ["Only the neutral defect was calculated, though in a crystal with a gap a charged one may cost less.", "An element's sites are numbered in the order in which the structure lists them.", "The remaining notes are on the crystal's structure and ground state.", "A real form can lie above another if it is made at high pressure or temperature. DFT can also misrank two forms, as r²SCAN puts rutile above anatase, and hcp Co above bcc."], "caution": "The crystal's structure or ground state is in some doubt; see the notes after the results.", "values": {"formation_energy_with_its_atom_put_in_its_element_eV": null, "element_as": null, "change_of_net_moment_muB": null}, "structure": {"cell": {"a": 19.188, "b": 3.71, "c": 3.857, "beta": 90.21}, "sites": [["V", "4i", 0.1896, 0, 0.0909], ["Mo", "2a", 0, 0, 0], ["O", "2b", 0, 0.5, 0], ["O", "2c", 0, 0, 0.5], ["O", "4i", 0.0987, 0, 0.0044], ["O", "4i", 0.189, 0, 0.5025], ["O", "4i", 0.2913, 0, 0.9935]], "relaxed_in": "r²SCAN", "starting_structure": "a calculated one from the Materials Project"}, "ground_state": {"method": "r²SCAN", "program": "dft", "energy_above_hull_meV_per_atom": 72, "magnetic_order": "none"}, "notes_on_the_results": {"notes": ["Its energy isn't settled. The crystal itself has a lower form, into which the defect lets it relax. With the atom put back, the supercell of 99 atoms relaxes to 27 meV per atom under the crystal, or 2.64 eV in all. There Mo has moved furthest, by 0.30 Å, and to within 0.1 Å the space group is Cm. The electrons or holes that it frees crowd the bands of so small a supercell, which can make its energy far too high. In a supercell of 99 atoms that repeats every 11.1 Å, the calculation gave −0.86 eV for the vacancy on O4, against O₂ molecules. That is after 1.63 eV was taken off, by an estimate, for electrons or holes that crowd the bands. The vacancy is set against the supercell relaxed without it, which lies 2.64 eV under the undistorted crystal. The cell's net moment changed by 0.85 μB. A lone vacancy's energy in this crystal may be very different, so nothing here counts as a value. A learned potential (PET-OMat) finds the crystal itself ready to distort, as DFT does, so DFT started from the undistorted crystal. Other minima weren't looked for, and one may be lower.", "The remaining notes are on the crystal's structure and ground state.", "Another structure of this formula, one from the Materials Project in space group Cm, lies 48 meV per atom below the crystal.", "In r²SCAN, a gap as narrow as this crystal's is often half the real one, or less."]}, "run_times": {"this_property": ["The learned potential PET-OMat, relaxations of a supercell with a vacancy (98 atoms, 5 defect positions): 2.8 min on 16 vCPUs (Intel Xeon).", "r²SCAN relaxation in a fixed cell, 10 runs (8 k-points): from 46 s (98 atoms, 10 steps) to 2.0 min (98 atoms, 14 steps) on 16 vCPUs (AMD EPYC), summing to 15 min.", "r²SCAN single point, 13 runs: from 47 s (98 atoms, 8 k-points, spin-polarised) to 6.0 min (98 atoms, 36 k-points, spin-polarised) on 16 vCPUs, summing to 24 min.", "r²SCAN single point, 2 runs (11 atoms): 11 s (72 k-points) and 15 s (324 k-points) on 4 vCPUs (AMD EPYC).", "Together these used 11 vCPU-hours.", "Its runs, timed or not, include those on the perfect crystal, but not any shared ones behind its element's energy."]}}